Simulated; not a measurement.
{"material": "amorphous SiO₂/largely crystalline HfO₂ with an oxide layer of 50% W and 50% Yb, at 10.9×10¹⁴ cations/cm²", "family": "thinner and thicker dipole layers between amorphous silica and largely crystalline hafnia", "design": {"dopant": "Yb", "codopant": "W", "share": 50, "cations": 12}, "added_cations_1e14_per_cm2": {"W": 5.44, "Yb": 5.44}, "method": "Learned potentials made this structure. NEP89 quenched the two films, and PET-MAD relaxed them, and then, with every mass set to 25 u, melted the middle of the stack at 5000 K, held it at 3200 K for 4.5 ps, cooled it to 1400 K in 9 ps and then to 100 K, and relaxed it. r²SCAN in VASP at 420 eV (PAW, Γ point, dipole correction) then relaxed it for up to 12 steps, towards 0.12 eV/Å. Atoms tagged 0 stayed where the potentials put them, and those tagged 2 moved as one body. A threshold shift is the vacuum step of a blank, which is the same stack with a layer of HfO₂, less this stack's. The learned potential is poor for open 4f shells, so it melted Lu in place of Yb, and only the DFT relaxation tells the two apart. There Yb is trivalent, with its 4f electrons held in the core, so their levels are left out of the gap. Our DFT code has no PAW file of Eu, Gd or Yb with 4f in the core, so VASP calculated these cells. The undoped ones are our DFT code's. The blank's layer has as many cations as this one. What HSE06 adds to the blank is taken from a blank with eight. No cell was tested for whether bonds still join the silica to the hafnia.", "check_against_measurements": "At this dose the method failed its check. With La, Al and Y, mean shifts from the blank were 0.37 V off, where predicting no shift gives 0.29, though the three came out in the measured order. From the stack with no layer, which wasn't the check's zero, they were 0.20 V off. The measured values were interpolated or scaled from other doses, and the other elements and quantities are unchecked at this one. No measured shift was compared for W. No measured shift was compared for Yb.", "limits": "There is no silicon channel, gate metal or fixed charge, and the layer was put at the interface by hand. The potentials have no explicit long-range electrostatics. PET-MAD's energies favour large dipoles more than r²SCAN's do, so it probably exaggerates differences between layers. The slab's free faces can set its gap. The melt's height is fixed by an assumed volume for each oxide, which the added thickness mostly repeats.", "note": "This is one small glass. Its step scatters from glass to glass by 0.6 to 1.2 V, depending on the layer, so only the mean of many is a prediction. A state's shares are of its weight inside VASP's PAW spheres, and another division would give other shares.", "zero_of_the_shifts": "The blank only adds HfO₂ to HfO₂, which should shift nothing, yet its vacuum step lies 0.41 ± 0.05 V from that of the stack with no layer, for an unknown cause. So the zero of these shifts is unsure by about that much, and those from the blank were mostly more negative than the measured ones. This layer's mean shift is negative from the blank and positive from the stack with no layer, so the calculation doesn't show which way it moves a threshold.", "threshold_shift_of_all_cells_V": {"mean": -0.281, "standard_error": 0.092, "cells": 128, "mean_from_the_stack_with_no_layer": 0.129}, "r2SCAN": {"vacuum_step_hafnia_less_silica_eV": 0.324, "slab_gap_eV": 1.336, "highest_filled_state_shares": {"O": 0.87, "Si": 0.0, "Hf": 0.07, "W": 0.0, "Yb": 0.06}, "lowest_empty_state_shares": {"O": 0.24, "Si": 0.01, "Hf": 0.02, "W": 0.73, "Yb": 0.01}, "threshold_shift_V": -2.038, "largest_force_left_eV_per_angstrom": 0.537, "dopants": {"W": {"effective_coordination_number": 4.48, "oxygen_bond_angstrom": 1.841, "share_of_its_oxygens_on_Si": 0.14, "share_of_its_oxygens_on_Hf": 0.39}, "Yb": {"effective_coordination_number": 5.19, "oxygen_bond_angstrom": 2.185, "share_of_its_oxygens_on_Si": 0.15, "share_of_its_oxygens_on_Hf": 0.37}}, "Si_O_Si_bridges": 44, "oxygens_on_one_Si": 8, "O_O_bonds": 0}, "structure_from_the_learned_potentials": {"cell_angstrom": [10.5, 10.5, 32.0], "elements": "O Si Si O O Si Si O O Si O O O O O O Si Si O O O O O Si O O O O O Si O O Si Si Si O O O O O Si O Si O O Si O Si O O O O O O Si Si Si O Si O Si O O O O O Si Si Si O O O O O O O Hf O O Hf Hf O Hf O Hf O O Hf O O O Hf O O Hf O Hf O O Hf O O O O Hf O O O Hf Hf O O O Hf O Hf O Hf O O O Hf O Hf O Hf O O O Hf O O Hf O O Hf O Hf O O O Hf O O W O O O O O O O W O O O O Yb O W O O O Yb Yb O O O O O W O W Yb O O O Yb O W O O Yb", "tags": "011101101001001000001100111100000101100011010011010001100011010011011000122121121211212112122221111211222212211222212111211221121211122122112122111111111111111111111111111111111111111", "positions_angstrom": [[3.617, 1.126, 7.584], [10.4, 1.668, 11.899], [7.706, 1.096, 12.07], [7.858, 0.695, 10.476], [2.63, 7.328, 5.758], [6.683, 5.843, 12.13], [2.71, 1.747, 11.58], [6.095, 4.151, 5.995], [6.793, 1.747, 15.021], [1.507, 3.139, 6.38], [9.418, 0.23, 6.212], [2.066, 8.418, 10.248], [2.141, 4.634, 6.141], [0.182, 6.115, 6.204], [6.058, 2.95, 10.352], [10.441, 2.784, 6.048], [6.279, 2.517, 6.185], [1.749, 6.162, 6.534], [7.219, 9.412, 7.063], [8.988, 1.961, 8.134], [2.785, 0.179, 11.972], [8.907, 2.249, 12.227], [2.459, 2.173, 5.484], [8.832, 9.543, 7.164], [4.662, 4.518, 20.576], [4.413, 8.78, 11.103], [8.021, 5.696, 11.184], [2.438, 8.498, 12.956], [9.32, 8.074, 6.768], [2.61, 7.685, 8.853], [4.846, 8.746, 6.524], [6.202, 2.205, 7.784], [6.778, 5.261, 6.985], [7.521, 0.337, 14.854], [9.443, 6.507, 7.14], [10.376, 1.165, 10.353], [6.238, 1.678, 12.418], [1.699, 2.822, 7.975], [9.465, 6.393, 8.771], [7.808, 2.2, 5.733], [0.001, 0.66, 14.652], [5.651, 6.523, 11.092], [3.26, 8.761, 6.301], [6.689, 9.729, 15.672], [5.09, 1.649, 5.468], [9.194, 1.832, 6.51], [2.841, 1.593, 10.008], [2.876, 9.108, 11.499], [9.324, 9.931, 8.663], [10.223, 7.042, 11.413], [3.969, 6.852, 9.167], [2.619, 8.9, 7.779], [6.53, 4.688, 8.485], [0.056, 0.509, 13.03], [5.488, 2.939, 11.836], [3.077, 2.262, 8.611], [6.088, 8.315, 7.431], [6.265, 6.781, 6.94], [9.438, 6.021, 10.384], [1.327, 2.464, 12.026], [3.602, 1.123, 5.954], [3.899, 2.721, 12.126], [8.343, 5.433, 6.64], [1.749, 6.509, 8.141], [7.784, 10.464, 13.223], [9.079, 0.529, 15.361], [5.746, 3.326, 8.862], [9.094, 0.864, 9.387], [5.041, 7.626, 10.136], [5.972, 8.356, 9.063], [3.092, 10.142, 5.451], [4.138, 3.494, 8.712], [1.349, 4.35, 20.916], [0.331, 7.881, 24.526], [0.38, 9.632, 26.48], [4.123, 9.277, 22.672], [1.745, 9.631, 25.006], [9.512, 5.908, 22.182], [7.065, 2.641, 23.03], [6.994, 2.624, 25.024], [7.932, 6.204, 20.812], [5.583, 0.879, 24.536], [5.027, 6.583, 19.229], [6.823, 6.134, 22.834], [9.586, 4.375, 26.116], [6.743, 10.156, 22.744], [8.438, 9.628, 26.546], [3.029, 4.354, 22.002], [7.727, 3.467, 18.05], [8.105, 4.374, 24.737], [4.254, 5.775, 22.751], [6.994, 6.125, 25.024], [3.181, 9.629, 26.54], [8.44, 6.128, 26.546], [1.745, 2.63, 25.003], [7.717, 6.095, 16.516], [4.835, 0.77, 22.262], [5.164, 1.517, 17.912], [8.325, 0.301, 19.956], [6.997, 9.626, 25.02], [1.42, 9.413, 22.82], [1.146, 8.007, 20.614], [5.624, 2.624, 26.496], [5.579, 4.374, 24.538], [1.744, 6.131, 25.006], [2.86, 7.881, 24.722], [1.528, 6.048, 22.888], [8.109, 7.876, 24.732], [9.584, 7.877, 26.116], [0.801, 0.929, 22.347], [2.772, 9.375, 18.816], [5.58, 7.87, 24.537], [8.439, 2.624, 26.549], [9.586, 0.877, 26.115], [5.625, 6.122, 26.496], [0.892, 3.878, 15.649], [0.329, 4.379, 24.524], [5.107, 7.544, 22.383], [8.736, 8.133, 15.002], [9.699, 2.351, 22.023], [0.381, 2.63, 26.481], [0.284, 7.57, 22.381], [6.192, 1.687, 20.92], [4.327, 4.378, 26.118], [5.624, 9.626, 26.487], [5.936, 4.238, 22.385], [6.909, 5.78, 18.956], [2.863, 0.878, 24.72], [7.372, 4.281, 20.968], [4.328, 7.877, 26.118], [4.3, 3.698, 15.28], [3.514, 0.261, 15.159], [7.905, 1.09, 21.957], [2.858, 4.383, 24.722], [0.38, 6.128, 26.482], [0.028, 4.164, 22.343], [0.334, 0.884, 24.524], [4.329, 0.877, 26.116], [9.535, 10.263, 22.178], [1.605, 2.844, 22.948], [8.111, 0.876, 24.729], [2.804, 9.393, 20.968], [3.182, 2.629, 26.532], [3.182, 6.131, 26.537], [3.12, 9.093, 14.641], [0.144, 4.452, 13.649], [0.444, 6.984, 13.829], [5.437, 7.978, 17.865], [2.419, 5.587, 12.339], [9.078, 8.079, 20.991], [0.741, 9.71, 15.051], [6.286, 7.407, 20.71], [10.435, 7.992, 15.214], [2.303, 5.278, 15.181], [9.375, 5.791, 19.19], [4.864, 4.471, 17.912], [3.825, 7.496, 20.661], [4.957, 1.813, 15.868], [4.68, 10.206, 20.463], [9.678, 9.666, 20.189], [6.525, 6.46, 13.586], [4.63, 6.187, 15.792], [2.786, 0.828, 21.735], [4.782, 9.975, 18.475], [5.989, 3.087, 19.304], [3.02, 6.286, 18.074], [2.457, 8.152, 15.957], [5.847, 4.389, 12.472], [0.737, 0.169, 20.386], [4.689, 8.394, 14.4], [3.544, 5.021, 16.831], [10.092, 9.06, 18.557], [0.668, 5.627, 12.42], [4.21, 5.288, 13.936], [10.458, 4.765, 10.864], [2.245, 3.708, 17.132], [9.883, 4.453, 16.746], [1.441, 7.816, 18.483], [4.319, 2.874, 22.564], [8.433, 5.081, 17.798], [0.797, 1.956, 15.141], [0.144, 7.141, 16.724], [6.416, 7.61, 15.659]]}, "structure_after_r2SCAN": {"cell_angstrom": [10.5, 10.5, 32.0], "elements": "O Si Si O O Si Si O O Si O O O O O O Si Si O O O O O Si O O O O O Si O O Si Si Si O O O O O Si O Si O O Si O Si O O O O O O Si Si Si O Si O Si O O O O O Si Si Si O O O O O O O Hf O O Hf Hf O Hf O Hf O O Hf O O O Hf O O Hf O Hf O O Hf O O O O Hf O O O Hf Hf O O O Hf O Hf O Hf O O O Hf O Hf O Hf O O O Hf O O Hf O O Hf O Hf O O O Hf O O W O O O O O O O W O O O O Yb O W O O O Yb Yb O O O O O W O W Yb O O O Yb O W O O Yb", "tags": "011101101001001000001100111100000101100011010011010001100011010011011000122121121211212112122221111211222212211222212111211221121211122122112122111111111111111111111111111111111111111", "positions_angstrom": [[3.617, 1.126, 7.584], [10.578, 1.373, 11.9], [7.856, 0.911, 12.142], [7.954, 0.671, 10.507], [2.63, 7.328, 5.758], [6.897, 5.697, 11.964], [2.877, 1.634, 11.569], [6.095, 4.151, 5.995], [7.074, 1.341, 15.022], [1.507, 3.139, 6.38], [9.418, 0.23, 6.212], [2.165, 8.421, 10.273], [2.141, 4.634, 6.141], [0.182, 6.115, 6.204], [6.117, 2.803, 10.293], [10.441, 2.784, 6.048], [6.279, 2.517, 6.185], [1.749, 6.162, 6.534], [7.219, 9.412, 7.063], [8.988, 1.961, 8.134], [3.097, 0.085, 11.938], [9.134, 1.949, 12.397], [2.459, 2.173, 5.484], [8.832, 9.543, 7.164], [5.322, 3.998, 20.138], [4.562, 8.571, 11.185], [8.208, 5.463, 11.038], [2.656, 8.393, 12.97], [9.32, 8.074, 6.768], [2.61, 7.685, 8.853], [4.846, 8.746, 6.524], [6.202, 2.205, 7.784], [6.778, 5.261, 6.985], [7.787, -0.065, 14.824], [9.443, 6.507, 7.14], [10.47, 1.14, 10.291], [6.438, 1.61, 12.467], [1.699, 2.822, 7.975], [9.465, 6.393, 8.771], [7.808, 2.2, 5.733], [0.302, 0.213, 14.472], [5.833, 6.337, 10.914], [3.26, 8.761, 6.301], [7.044, 9.28, 15.668], [5.09, 1.649, 5.468], [9.194, 1.832, 6.51], [2.86, 1.551, 9.984], [3.049, 9.016, 11.522], [9.324, 9.931, 8.663], [10.333, 6.929, 11.412], [3.969, 6.852, 9.167], [2.619, 8.9, 7.779], [6.53, 4.688, 8.485], [0.281, 0.044, 12.828], [5.654, 2.808, 11.817], [3.077, 2.262, 8.611], [6.088, 8.315, 7.431], [6.265, 6.781, 6.94], [9.61, 5.921, 10.334], [1.465, 2.22, 12.083], [3.602, 1.123, 5.954], [4.058, 2.634, 12.048], [8.343, 5.433, 6.64], [1.749, 6.509, 8.141], [7.87, 10.149, 13.148], [9.383, 0.103, 15.185], [5.746, 3.326, 8.862], [9.143, 0.863, 9.393], [5.127, 7.503, 10.118], [5.972, 8.356, 9.063], [3.092, 10.142, 5.451], [4.138, 3.494, 8.712], [2.128, 3.75, 20.574], [1.197, 7.279, 24.165], [1.246, 9.03, 26.119], [4.976, 8.717, 22.382], [2.612, 9.028, 24.644], [10.329, 5.308, 21.808], [7.895, 2.043, 22.675], [7.861, 2.021, 24.663], [8.707, 5.607, 20.515], [6.45, 0.276, 24.174], [5.675, 6.01, 19.067], [7.658, 5.548, 22.51], [10.452, 3.772, 25.755], [7.616, 9.567, 22.385], [9.305, 9.026, 26.185], [3.82, 3.779, 21.636], [8.306, 2.774, 17.684], [8.972, 3.771, 24.376], [5.108, 5.147, 22.418], [7.861, 5.522, 24.663], [4.048, 9.026, 26.179], [9.306, 5.526, 26.185], [2.612, 2.027, 24.642], [8.126, 5.424, 16.15], [5.673, 0.164, 21.918], [5.72, 0.972, 17.776], [9.164, -0.288, 19.592], [7.864, 9.023, 24.658], [2.26, 8.82, 22.472], [1.904, 7.459, 20.283], [6.491, 2.022, 26.135], [6.445, 3.771, 24.176], [2.611, 5.528, 24.644], [3.727, 7.278, 24.36], [2.351, 5.457, 22.524], [8.975, 7.273, 24.371], [10.451, 7.274, 25.754], [1.65, 0.336, 21.996], [3.618, 8.718, 18.537], [6.446, 7.267, 24.176], [9.305, 2.021, 26.188], [10.453, 0.275, 25.754], [6.492, 5.52, 26.135], [1.352, 3.425, 15.342], [1.195, 3.777, 24.163], [5.916, 6.959, 22.116], [9.147, 7.725, 15.207], [10.531, 1.741, 21.68], [1.248, 2.027, 26.12], [1.089, 6.966, 22.046], [7.022, 1.085, 20.567], [5.194, 3.775, 25.757], [6.49, 9.024, 26.126], [6.744, 3.635, 22.087], [7.377, 4.995, 18.628], [3.729, 0.276, 24.358], [8.131, 3.708, 20.648], [5.194, 7.274, 25.757], [4.587, 3.364, 14.757], [3.929, -0.085, 15.235], [8.732, 0.506, 21.587], [3.725, 3.78, 24.361], [1.247, 5.526, 26.121], [0.837, 3.555, 22.011], [1.2, 0.281, 24.163], [5.195, 0.274, 25.755], [10.383, 9.66, 21.801], [2.437, 2.256, 22.586], [8.978, 0.274, 24.368], [3.63, 8.812, 20.664], [4.048, 2.027, 26.171], [4.048, 5.529, 26.176], [3.42, 8.804, 14.666], [0.463, 4.235, 13.469], [0.771, 6.78, 13.784], [6.12, 7.327, 17.628], [2.667, 5.507, 12.153], [9.869, 7.481, 20.616], [1.123, 9.37, 15.002], [7.046, 6.784, 20.409], [10.866, 7.601, 15.353], [2.686, 4.967, 15.057], [9.88, 5.214, 18.817], [5.408, 3.517, 17.243], [4.549, 6.899, 20.498], [5.273, 1.638, 15.863], [5.513, 9.559, 20.148], [10.52, 9.074, 19.838], [6.854, 6.372, 13.385], [5.086, 5.744, 15.612], [3.635, 0.24, 21.41], [5.603, 9.404, 18.138], [6.637, 2.518, 19.009], [3.746, 5.581, 17.964], [2.729, 7.763, 15.946], [6.06, 4.279, 12.351], [1.594, -0.418, 20.049], [4.937, 7.995, 14.38], [4.043, 4.44, 16.525], [10.927, 8.542, 18.14], [0.907, 5.51, 12.32], [4.436, 5.156, 13.718], [10.706, 4.71, 10.698], [2.734, 3.106, 16.767], [10.374, 3.878, 16.422], [2.228, 7.226, 18.181], [5.151, 2.311, 22.146], [8.885, 4.454, 17.46], [1.124, 1.537, 14.816], [0.666, 6.416, 16.624], [6.864, 7.123, 15.551]]}, "run_times": ["melt and quench of 2 cells with the learned potential PET-MAD, 64 runs (183 atoms): 2,363 to 5,221 s each on 4 vCPUs (AMD EPYC, Intel Xeon).", "r²SCAN relaxation in VASP, 128 runs (183 atoms): 1,918 to 6,652 s each on 16 vCPUs (AMD EPYC, Intel Xeon).", "HSE06 single point in VASP, 4 runs (183 atoms): 1,917 to 3,871 s each on 16 vCPUs (AMD EPYC)."]}